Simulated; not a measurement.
{"formula": "KS2", "space_group": "I-42d", "property": "electric field gradients and quadrupole couplings", "method": {"name": "r²SCAN+rVV10", "program": "dft", "known_error": "In our tests on 74 crystals, 83 quadrupole couplings of various elements lay typically 10% from the measured ones, and within 25% four times in five, though small ones can be far off."}, "notes": ["The gradients are for atoms at rest. Vzz is the tensor's principal value of largest size. A coupling is the size of eQVzz/h, for the isotope's tabulated quadrupole moment Q (Stone, IAEA, INDC(NDS)-0833, 2021). A site's number counts its element's sites in the structure's order.", "The remaining notes are on the crystal's structure and ground state.", "The gap in r²SCAN+rVV10 is typically 20 to 30% too narrow, by our tests."], "caution": "Some of these results are doubtful; see the notes after them.", "values": {"sites": {"K1": {"Vzz_1e21_V_per_m2": 1.53, "asymmetry": 0.86, "Vzz_axis": "along c", "isotope": "39K", "quadrupole_coupling_size_MHz": 2.23, "highest_NQR_line_MHz": 1.25}, "K2": {"Vzz_1e21_V_per_m2": 0.46, "asymmetry": 0.74, "Vzz_axis": "at right angles to c", "isotope": "39K", "quadrupole_coupling_size_MHz": 0.668, "highest_NQR_line_MHz": 0.363}, "S1": {"Vzz_1e21_V_per_m2": 27.6, "asymmetry": 0.24, "isotope": "33S", "quadrupole_coupling_size_MHz": 46.4, "highest_NQR_line_MHz": 23.4}, "S2": {"Vzz_1e21_V_per_m2": -25.4, "asymmetry": 0.6, "isotope": "33S", "quadrupole_coupling_size_MHz": 42.6, "highest_NQR_line_MHz": 22.5}}}, "structure": {"cell": {"a": 10.36, "c": 12.43}, "sites": [["K", "8c", 0, 0, 0.1685], ["K", "8d", 0.2943, 0.25, 0.125], ["S", "16e", 0.0543, 0.2456, 0.2974], ["S", "16e", 0.1113, 0.6516, 0.6406]], "relaxed_in": "r²SCAN+rVV10", "starting_structure": "a guess, made by putting other elements into another crystal's structure, and relaxing or resizing it with learned potentials"}, "ground_state": {"method": "r²SCAN+rVV10", "program": "dft", "energy_above_hull_meV_per_atom": 9, "magnetic_order": "none"}, "notes_on_the_results": {"notes": ["Where the asymmetry is near 1, Vzz's sign and axis say little."]}, "run_times": {"this_property": ["r²SCAN+rVV10 single point with electric field gradients (24 atoms, 75 k-points): 21 s on 16 vCPUs (Intel Xeon)."]}}